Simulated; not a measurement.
{"material": "amorphous Si₀.₈Be₀.₂O₁.₈ on 4H-SiC", "family": "amorphous insulators on GaN and silicon carbide", "design": {"channel": "4H-SiC", "host": "Si", "guest": "Be", "share": 0.2, "nitrogen": 0}, "what": "one cell of amorphous Si₀.₈Be₀.₂O₁.₈", "formula": "Be9O81Si36", "method": "Quenched from the melt with the learned potential PET-MAD, which also gave the vibrations, and relaxed with its cell in r²SCAN (our DFT code). The gap with vibrations is from one snapshot, so its difference from the gap at rest is noisy. A gap is at Γ. It passes over one filled level for every 20 anions, and up to as many empty ones that are spread over fewer than ten atoms. The optical permittivity is from r²SCAN in VASP.", "check_against_measurements": {"summary": "Barriers for holes were compared with 18 photoemission values from three groups, mostly of simple oxides on GaN. A change of insulator within one group's values was 0.63 eV off, against 1.03 eV for predicting no change, but among the metal oxides alone it was hardly better than predicting no change. Barriers for electrons failed the same check (1.6 eV off, no better than no change), and oxynitrides, the interface's own dipole and the other properties are unchecked.", "properties": {"barrier for holes": {"bar": "missed, with an error in a change of 0.63 eV, where 0.5 was allowed and predicting no change gives 1.03", "least_change_taken_as_resolved": "0.65 eV"}}, "failed": {"barrier for electrons": "an error in a change of 1.63 eV, against a bar of 0.50 and 1.60 for predicting no change"}}, "known_limit": "Against 12 measured cases on GaN and SiC, ten of this method's conduction edges were within about 0.8 eV, as often high as low. MgO's was about 3 eV too low, and that of an oxide of Al and Ti 1.5 eV too high. So a change in the barrier for electrons between insulators was no better than predicting none.", "caveats": ["By our own rule, a cell is partly crystallised if its cations' strongest Bragg peak is over half a perfect crystal's. Glassy ones have 0.15 to 0.4 of it, and some lie between.", "The hybrid's gaps of these glasses can miss those of real films by about 2 eV either way. Silica's is 9.9 eV against a measured 8.9 (Afanas'ev and Stesmans, 2000), and MgO's barriers on GaN are 2.3 eV for holes and 0.1 for electrons, against a measured 1.2 and 2.8 (Supardan and colleagues, 2019)."], "quench_ps": 13.8, "partly_crystallised": false, "density_g_cm3": 2.387, "optical_permittivity_zz": 2.28, "gap_ev": {"r2scan": 5.435, "hse06": 6.59, "dielectric_dependent_pbe0": 9.314, "dielectric_dependent_pbe0_with_vibrations": 9.089}, "cations": {"Be": {"anions_around": 3.0, "median_bond_angstrom": 1.56}, "Si": {"anions_around": 4.0, "median_bond_angstrom": 1.62}}, "largest_force_left_ev_angstrom": 0.035, "structure_from_learned_potential": {"lattice_angstrom": [[11.858, 0.0, 0.0], [0.0, 11.858, 0.0], [0.0, 0.0, 11.858]], "sites_fractional": [["Si", 0.0382, 0.0134, 0.0766], ["O", 0.2715, 0.9816, 0.3349], ["Si", 0.7973, 0.7442, 0.3966], ["O", 0.169, 0.9619, 0.7584], ["O", 0.3545, 0.7461, 0.182], ["O", 0.5691, 0.983, 0.9521], ["Be", 0.1409, 0.629, 0.2022], ["O", 0.2034, 0.7678, 0.6266], ["O", 0.4718, 0.6775, 0.882], ["O", 0.7849, 0.0256, 0.9018], ["Si", 0.649, 0.2659, 0.1547], ["Si", 0.4065, 0.2395, 0.1784], ["O", 0.3236, 0.1333, 0.1846], ["O", 0.648, 0.5731, 0.634], ["Si", 0.8978, 0.8739, 0.6131], ["Si", 0.7732, 0.6975, 0.9412], ["Si", 0.9714, 0.0809, 0.4882], ["O", 0.6154, 0.808, 0.6246], ["O", 0.6771, 0.0234, 0.3005], ["O", 0.3672, 0.3386, 0.2622], ["Si", 0.657, 0.9383, 0.6393], ["Si", 0.878, 0.208, 0.1127], ["O", 0.6745, 0.6025, 0.9502], ["Si", 0.6772, 0.9097, 0.231], ["O", 0.2928, 0.4388, 0.9664], ["O", 0.137, 0.7446, 0.1264], ["O", 0.2907, 0.7675, 0.9656], ["O", 0.5807, 0.0004, 0.7304], ["O", 0.2235, 0.5469, 0.1552], ["O", 0.9775, 0.8888, 0.0917], ["O", 0.2724, 0.6169, 0.8021], ["Si", 0.2637, 0.7957, 0.0941], ["O", 0.7355, 0.9201, 0.1021], ["O", 0.3294, 0.268, 0.7177], ["O", 0.7081, 0.8153, 0.9114], ["Si", 0.1911, 0.2968, 0.736], ["O", 0.2758, 0.9291, 0.1141], ["O", 0.4834, 0.515, 0.0417], ["O", 0.1192, 0.5555, 0.9562], ["O", 0.9526, 0.2712, 0.2114], ["O", 0.9642, 0.7914, 0.6941], ["Si", 0.708, 0.332, 0.3873], ["Si", 0.7142, 0.0788, 0.4199], ["O", 0.835, 0.6174, 0.3478], ["O", 0.875, 0.3631, 0.6446], ["Si", 0.6182, 0.31, 0.8962], ["Si", 0.1012, 0.5126, 0.4183], ["Si", 0.1548, 0.5482, 0.8239], ["O", 0.0078, 0.4346, 0.4747], ["Be", 0.6493, 0.4549, 0.5818], ["Be", 0.3222, 0.1631, 0.7951], ["Si", 0.1006, 0.0559, 0.832], ["O", 0.788, 0.1668, 0.7161], ["O", 0.4101, 0.4921, 0.4194], ["O", 0.8929, 0.3153, 0.0257], ["O", 0.5544, 0.7096, 0.0922], ["O", 0.6823, 0.6852, 0.4513], ["O", 0.7506, 0.1755, 0.1454], ["Be", 0.8543, 0.8443, 0.0961], ["O", 0.114, 0.0194, 0.964], ["O", 0.5896, 0.1818, 0.8632], ["Si", 0.4875, 0.7434, 0.2044], ["Be", 0.8465, 0.0887, 0.8027], ["O", 0.1809, 0.1764, 0.8162], ["O", 0.4085, 0.2903, 0.0529], ["O", 0.0593, 0.5884, 0.3051], ["Be", 0.2907, 0.271, 0.5827], ["Be", 0.0368, 0.7797, 0.0338], ["O", 0.4768, 0.6697, 0.5326], ["Si", 0.5307, 0.0614, 0.8437], ["Si", 0.4176, 0.6265, 0.4185], ["O", 0.8514, 0.068, 0.4207], ["O", 0.6564, 0.0033, 0.5184], ["O", 0.8652, 0.8052, 0.4945], ["O", 0.1139, 0.0466, 0.1851], ["Si", 0.1882, 0.4781, 0.0461], ["O", 0.6384, 0.3242, 0.0326], ["Si", 0.1902, 0.9607, 0.4429], ["O", 0.0367, 0.7732, 0.9079], ["Si", 0.2474, 0.0246, 0.2071], ["Si", 0.3324, 0.3838, 0.386], ["O", 0.662, 0.3361, 0.6192], ["O", 0.163, 0.2878, 0.6059], ["O", 0.1199, 0.6115, 0.5095], ["O", 0.5507, 0.8617, 0.2354], ["O", 0.8548, 0.6631, 0.8386], ["Si", 0.4232, 0.4065, 0.9836], ["O", 0.1353, 0.8337, 0.4323], ["Si", 0.5447, 0.6238, 0.9859], ["Be", 0.9326, 0.5654, 0.2679], ["O", 0.9764, 0.081, 0.798], ["Si", 0.6045, 0.6838, 0.5743], ["O", 0.9326, 0.0945, 0.0691], ["Si", 0.3462, 0.7232, 0.8487], ["O", 0.2642, 0.9628, 0.5623], ["O", 0.6641, 0.206, 0.4188], ["O", 0.7268, 0.3514, 0.8266], ["O", 0.0533, 0.6063, 0.7562], ["Si", 0.2491, 0.8853, 0.6798], ["O", 0.8466, 0.7244, 0.0547], ["O", 0.158, 0.4147, 0.7903], ["Si", 0.7631, 0.298, 0.7025], ["O", 0.3511, 0.2867, 0.4756], ["O", 0.4977, 0.66, 0.3117], ["O", 0.5365, 0.2017, 0.1979], ["O", 0.6644, 0.4558, 0.4414], ["Si", 0.9787, 0.7104, 0.8038], ["O", 0.7874, 0.9222, 0.6761], ["O", 0.6835, 0.3553, 0.2539], ["O", 0.3974, 0.074, 0.8343], ["Be", 0.7211, 0.5638, 0.402], ["O", 0.2981, 0.6918, 0.4198], ["O", 0.3489, 0.8302, 0.7602], ["Si", 0.9287, 0.3342, 0.5223], ["O", 0.838, 0.3338, 0.4193], ["O", 0.104, 0.3767, 0.0826], ["O", 0.5008, 0.3813, 0.8739], ["O", 0.7701, 0.8224, 0.2887], ["Si", 0.9731, 0.3781, 0.122], ["O", 0.9731, 0.9809, 0.5814], ["Si", 0.1899, 0.7263, 0.4984], ["Si", 0.6995, 0.9428, 0.9587], ["O", 0.2056, 0.4364, 0.3815], ["O", 0.978, 0.2082, 0.5284], ["O", 0.0909, 0.0533, 0.4264], ["O", 0.9238, 0.4947, 0.1661]]}, "structure_after_r2scan": {"lattice_angstrom": [[12.128, -0.058, 0.304], [-0.058, 11.7, 0.198], [0.304, 0.198, 11.721]], "sites_fractional": [["Si", 0.0299, 0.0046, 0.0834], ["O", 0.2633, 0.9759, 0.3245], ["Si", 0.7992, 0.7439, 0.4012], ["O", 0.1703, 0.9624, 0.7573], ["O", 0.3554, 0.7639, 0.1798], ["O", 0.5789, 0.9854, 0.9619], ["Be", 0.1493, 0.6386, 0.1963], ["O", 0.1963, 0.7653, 0.629], ["O", 0.4715, 0.6823, 0.8657], ["O", 0.7931, 0.032, 0.9032], ["Si", 0.6461, 0.2677, 0.1545], ["Si", 0.4078, 0.2437, 0.1787], ["O", 0.3127, 0.1473, 0.1893], ["O", 0.6242, 0.5629, 0.6384], ["Si", 0.8936, 0.869, 0.6162], ["Si", 0.7684, 0.6948, 0.9437], ["Si", 0.9665, 0.0833, 0.484], ["O", 0.6049, 0.8009, 0.6355], ["O", 0.6802, 0.0223, 0.3036], ["O", 0.3761, 0.3507, 0.2566], ["Si", 0.6557, 0.929, 0.6483], ["Si", 0.877, 0.2051, 0.1161], ["O", 0.6652, 0.6046, 0.9412], ["Si", 0.68, 0.9097, 0.233], ["O", 0.2935, 0.4319, 0.966], ["O", 0.1476, 0.7574, 0.1204], ["O", 0.3004, 0.7785, 0.9574], ["O", 0.5851, 0.9997, 0.7392], ["O", 0.2281, 0.5541, 0.1481], ["O", 0.9718, 0.8754, 0.0998], ["O", 0.272, 0.6205, 0.8029], ["Si", 0.273, 0.8113, 0.086], ["O", 0.7406, 0.9191, 0.1027], ["O", 0.3323, 0.2615, 0.714], ["O", 0.7161, 0.8192, 0.9096], ["Si", 0.1974, 0.29, 0.74], ["O", 0.2831, 0.9475, 0.098], ["O", 0.4724, 0.5226, 0.0356], ["O", 0.1189, 0.544, 0.9591], ["O", 0.946, 0.2574, 0.2203], ["O", 0.9651, 0.7885, 0.6943], ["Si", 0.7054, 0.332, 0.3865], ["Si", 0.7176, 0.0755, 0.4218], ["O", 0.8394, 0.6166, 0.3555], ["O", 0.8684, 0.3734, 0.6316], ["Si", 0.6203, 0.3172, 0.8958], ["Si", 0.1062, 0.5149, 0.4116], ["Si", 0.1574, 0.5458, 0.8244], ["O", 0.004, 0.437, 0.4551], ["Be", 0.6354, 0.446, 0.5861], ["Be", 0.3296, 0.1603, 0.8043], ["Si", 0.1025, 0.0543, 0.8345], ["O", 0.7995, 0.171, 0.716], ["O", 0.4029, 0.494, 0.4263], ["O", 0.909, 0.3165, 0.0313], ["O", 0.5437, 0.7213, 0.0766], ["O", 0.6834, 0.6833, 0.458], ["O", 0.7474, 0.1794, 0.1408], ["Be", 0.8491, 0.8301, 0.1026], ["O", 0.1039, 0.0034, 0.9654], ["O", 0.5943, 0.1869, 0.8661], ["Si", 0.4853, 0.7512, 0.197], ["Be", 0.8585, 0.0974, 0.8042], ["O", 0.1877, 0.1726, 0.8308], ["O", 0.4164, 0.2894, 0.0483], ["O", 0.0665, 0.5989, 0.3022], ["Be", 0.289, 0.2584, 0.5803], ["Be", 0.0502, 0.7864, 0.0317], ["O", 0.4741, 0.6761, 0.5266], ["Si", 0.5371, 0.0638, 0.8531], ["Si", 0.4145, 0.6303, 0.4177], ["O", 0.852, 0.0694, 0.4165], ["O", 0.6621, 0.9948, 0.5239], ["O", 0.8657, 0.804, 0.4959], ["O", 0.1101, 0.0401, 0.1825], ["Si", 0.1917, 0.4738, 0.0501], ["O", 0.6372, 0.3327, 0.0323], ["Si", 0.1815, 0.959, 0.4368], ["O", 0.036, 0.7676, 0.9088], ["Si", 0.2426, 0.0306, 0.1989], ["Si", 0.3322, 0.3863, 0.383], ["O", 0.6595, 0.3274, 0.626], ["O", 0.1643, 0.2702, 0.6133], ["O", 0.1233, 0.6036, 0.5115], ["O", 0.5557, 0.8624, 0.2339], ["O", 0.8578, 0.6567, 0.8463], ["Si", 0.4234, 0.41, 0.9784], ["O", 0.1278, 0.8298, 0.4347], ["Si", 0.5377, 0.6314, 0.9745], ["Be", 0.9407, 0.5642, 0.2784], ["O", 0.986, 0.0911, 0.7985], ["Si", 0.5938, 0.6799, 0.5781], ["O", 0.9275, 0.0867, 0.0783], ["Si", 0.3483, 0.7278, 0.8386], ["O", 0.2555, 0.9637, 0.5516], ["O", 0.6664, 0.2028, 0.424], ["O", 0.7319, 0.3574, 0.8253], ["O", 0.0567, 0.6022, 0.76], ["Si", 0.2445, 0.8852, 0.6726], ["O", 0.8251, 0.7126, 0.0637], ["O", 0.1691, 0.4134, 0.7859], ["Si", 0.7647, 0.3008, 0.7011], ["O", 0.3451, 0.2799, 0.4679], ["O", 0.4913, 0.66, 0.3027], ["O", 0.5328, 0.2004, 0.199], ["O", 0.6593, 0.4532, 0.444], ["Si", 0.9798, 0.7052, 0.8068], ["O", 0.7808, 0.9045, 0.6826], ["O", 0.6779, 0.3553, 0.2535], ["O", 0.4064, 0.0765, 0.8493], ["Be", 0.7233, 0.562, 0.4088], ["O", 0.2986, 0.6983, 0.4217], ["O", 0.3484, 0.834, 0.7429], ["Si", 0.9218, 0.3386, 0.5093], ["O", 0.8331, 0.3407, 0.4102], ["O", 0.1122, 0.3703, 0.1031], ["O", 0.5077, 0.3896, 0.8691], ["O", 0.771, 0.8221, 0.2904], ["Si", 0.9802, 0.3708, 0.1355], ["O", 0.9606, 0.9851, 0.5846], ["Si", 0.1872, 0.7241, 0.5005], ["Si", 0.7071, 0.9454, 0.9607], ["O", 0.208, 0.4371, 0.3752], ["O", 0.9742, 0.2136, 0.5172], ["O", 0.0852, 0.0524, 0.4219], ["O", 0.9329, 0.4869, 0.1826]]}, "run_times": ["r²SCAN and HSE06 on the channel's crystal in our DFT code (8 atoms): 8 s on 16 vCPUs (Intel Xeon).", "melt, quench and vibrations of the glass with PET-MAD, 6 runs (126 atoms): 2,245 to 2,468 s each on 4 vCPUs (AMD EPYC).", "r²SCAN relaxation of the glass in our DFT code, 6 runs (126 atoms): 110 to 371 s each on 16 vCPUs (AMD EPYC).", "levels of the glass in our DFT code, once with HSE06 and twice with dielectric-dependent PBE0, 6 runs (126 atoms): 200 to 376 s each on 16 vCPUs (AMD EPYC, Intel Xeon).", "melt and quench of the insulator on the channel with PET-MAD, 10 runs (292 atoms): 697 to 2,661 s each on 16 vCPUs (AMD EPYC, Intel Xeon).", "r²SCAN relaxation of the stack in our DFT code, 10 runs (388 atoms): 176 to 300 s each on 16 vCPUs (AMD EPYC, Intel Xeon)."]}